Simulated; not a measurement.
{"series": "dissociative adsorption, as the top layers change (reaction: PH₃(g) → PH₂* + H*; crystal: Si; face: (001)-2×1; cover of the other sites: none; site: the two atoms of one dimer)", "what_changes": "the top layers", "about": "These values are gathered from the members' own records, and the series may have further members that aren't given here. A pair of members is compared in the methods that have both. The methods disagree on it if two put it in opposite orders, each by more than any stated margin, and it's otherwise too close to tell if one is within that margin. Signs are counted likewise. A percentage is null where the mean size is within the margin. Agreement between methods doesn't show that they're right.", "quantities": [{"quantity": "the barrier from the lowest earlier minimum on the surface to the saddle, in eV", "methods_and_checks": ["Plane-wave PAW DFT on slabs in the DFT code, with no zero-point terms. A learned potential proposed the structures, r²SCAN+rVV10 converged them, and any other method is a single point on those. This sort of step missed our check against measurements. Against 3 measured activation energies of hydrides' and HCl's sticking on Si(001) and Ge(001), with zero-point terms added and the lowest of our mechanisms for each, r²SCAN+rVV10 was off by 0.33 eV on average (98% of their mean size), and too low in each. On the same structures the error was 0.26 eV (77%) in HSE06-D3(BJ), 0.21 eV (62%) in rev-vdW-DF2, 0.19 eV (57%) in RPBE. An apparent activation energy of sticking is only a rough measure of the saddle's energy from the gas. RPBE has no dispersion term, so can put a state that dispersion binds, as it does a large adsorbed molecule, far too high. The methods' agreement is therefore also counted without it."], "members": [{"member": "the crystal's own, at the two atoms of one dimer (bare Si and bare Si)", "r²SCAN+rVV10": 0.71, "HSE06-D3(BJ)": 0.79, "rev-vdW-DF2": 0.69, "RPBE": 0.67}, {"member": "with its top layer of Ge, at the two atoms of one dimer (bare Ge and bare Ge)", "r²SCAN+rVV10": 0.9, "HSE06-D3(BJ)": 1.02, "rev-vdW-DF2": 0.91, "RPBE": 0.89}, {"member": "with its top three layers of Ge, at the two atoms of one dimer (bare Ge and bare Ge)", "r²SCAN+rVV10": 0.95, "HSE06-D3(BJ)": 1.08, "rev-vdW-DF2": 0.97, "RPBE": 0.95}, {"member": "with its top two layers of Ge, at the two atoms of one dimer (bare Ge and bare Ge)", "r²SCAN+rVV10": 0.96, "HSE06-D3(BJ)": 1.09, "rev-vdW-DF2": 0.98, "RPBE": 0.95}], "agreement": {"margin": 0.03, "all methods but RPBE": {"on_each_member's_sign": {"agree": 4, "disagree": 0}, "on_each_pair's_order": {"agree": 5, "disagree": 0, "too_close_to_tell": 1}}, "all methods": {"on_each_member's_sign": {"agree": 4, "disagree": 0}, "on_each_pair's_order": {"agree": 5, "disagree": 0, "too_close_to_tell": 1}}, "HSE06-D3(BJ) against r²SCAN+rVV10": {"on_each_member's_sign": {"agree": 4, "disagree": 0}, "on_each_pair's_order": {"agree": 5, "disagree": 0, "too_close_to_tell": 1}, "mean_difference": 0.115, "mean_absolute_difference_as_percent_of_the_mean_size": 13.1, "mean_absolute_difference_in_changes_between_members_as_percent_of_their_mean_size": 20.0}, "rev-vdW-DF2 against r²SCAN+rVV10": {"on_each_member's_sign": {"agree": 4, "disagree": 0}, "on_each_pair's_order": {"agree": 5, "disagree": 0, "too_close_to_tell": 1}, "mean_difference": 0.0075, "mean_absolute_difference_as_percent_of_the_mean_size": 2.0, "mean_absolute_difference_in_changes_between_members_as_percent_of_their_mean_size": 16.3}, "RPBE against r²SCAN+rVV10": {"on_each_member's_sign": {"agree": 4, "disagree": 0}, "on_each_pair's_order": {"agree": 5, "disagree": 0, "too_close_to_tell": 1}, "mean_difference": -0.015, "mean_absolute_difference_as_percent_of_the_mean_size": 1.7, "mean_absolute_difference_in_changes_between_members_as_percent_of_their_mean_size": 15.0}}}, {"quantity": "the largest rise on the whole way from the reactants to the products, any desorption included, in eV", "methods_and_checks": ["Plane-wave PAW DFT on slabs in the DFT code, with no zero-point terms. A learned potential proposed the structures, r²SCAN+rVV10 converged them, and any other method is a single point on those. This sort of step missed our check against measurements. Against 3 measured activation energies of hydrides' and HCl's sticking on Si(001) and Ge(001), with zero-point terms added and the lowest of our mechanisms for each, r²SCAN+rVV10 was off by 0.33 eV on average (98% of their mean size), and too low in each. On the same structures the error was 0.26 eV (77%) in HSE06-D3(BJ), 0.21 eV (62%) in rev-vdW-DF2, 0.19 eV (57%) in RPBE. An apparent activation energy of sticking is only a rough measure of the saddle's energy from the gas. RPBE has no dispersion term, so can put a state that dispersion binds, as it does a large adsorbed molecule, far too high. The methods' agreement is therefore also counted without it."], "members": [{"member": "the crystal's own, at the two atoms of one dimer (bare Si and bare Si)", "r²SCAN+rVV10": 0.71, "HSE06-D3(BJ)": 0.79, "rev-vdW-DF2": 0.69, "RPBE": 0.67}, {"member": "with its top layer of Ge, at the two atoms of one dimer (bare Ge and bare Ge)", "r²SCAN+rVV10": 0.9, "HSE06-D3(BJ)": 1.02, "rev-vdW-DF2": 0.91, "RPBE": 0.89}, {"member": "with its top three layers of Ge, at the two atoms of one dimer (bare Ge and bare Ge)", "r²SCAN+rVV10": 0.95, "HSE06-D3(BJ)": 1.08, "rev-vdW-DF2": 0.97, "RPBE": 0.95}, {"member": "with its top two layers of Ge, at the two atoms of one dimer (bare Ge and bare Ge)", "r²SCAN+rVV10": 0.96, "HSE06-D3(BJ)": 1.09, "rev-vdW-DF2": 0.98, "RPBE": 0.95}], "agreement": {"margin": 0.03, "all methods but RPBE": {"on_each_member's_sign": {"agree": 4, "disagree": 0}, "on_each_pair's_order": {"agree": 5, "disagree": 0, "too_close_to_tell": 1}}, "all methods": {"on_each_member's_sign": {"agree": 4, "disagree": 0}, "on_each_pair's_order": {"agree": 5, "disagree": 0, "too_close_to_tell": 1}}, "HSE06-D3(BJ) against r²SCAN+rVV10": {"on_each_member's_sign": {"agree": 4, "disagree": 0}, "on_each_pair's_order": {"agree": 5, "disagree": 0, "too_close_to_tell": 1}, "mean_difference": 0.115, "mean_absolute_difference_as_percent_of_the_mean_size": 13.1, "mean_absolute_difference_in_changes_between_members_as_percent_of_their_mean_size": 20.0}, "rev-vdW-DF2 against r²SCAN+rVV10": {"on_each_member's_sign": {"agree": 4, "disagree": 0}, "on_each_pair's_order": {"agree": 5, "disagree": 0, "too_close_to_tell": 1}, "mean_difference": 0.0075, "mean_absolute_difference_as_percent_of_the_mean_size": 2.0, "mean_absolute_difference_in_changes_between_members_as_percent_of_their_mean_size": 16.3}, "RPBE against r²SCAN+rVV10": {"on_each_member's_sign": {"agree": 4, "disagree": 0}, "on_each_pair's_order": {"agree": 5, "disagree": 0, "too_close_to_tell": 1}, "mean_difference": -0.015, "mean_absolute_difference_as_percent_of_the_mean_size": 1.7, "mean_absolute_difference_in_changes_between_members_as_percent_of_their_mean_size": 15.0}}}, {"quantity": "the saddle's energy from the gas, in eV", "methods_and_checks": ["Plane-wave PAW DFT on slabs in the DFT code, with no zero-point terms. A learned potential proposed the structures, r²SCAN+rVV10 converged them, and any other method is a single point on those. This sort of step missed our check against measurements. Against 3 measured activation energies of hydrides' and HCl's sticking on Si(001) and Ge(001), with zero-point terms added and the lowest of our mechanisms for each, r²SCAN+rVV10 was off by 0.33 eV on average (98% of their mean size), and too low in each. On the same structures the error was 0.26 eV (77%) in HSE06-D3(BJ), 0.21 eV (62%) in rev-vdW-DF2, 0.19 eV (57%) in RPBE. An apparent activation energy of sticking is only a rough measure of the saddle's energy from the gas. RPBE has no dispersion term, so can put a state that dispersion binds, as it does a large adsorbed molecule, far too high. The methods' agreement is therefore also counted without it."], "members": [{"member": "the crystal's own, at the two atoms of one dimer (bare Si and bare Si)", "r²SCAN+rVV10": -0.59, "HSE06-D3(BJ)": -0.63, "rev-vdW-DF2": -0.45, "RPBE": -0.04}, {"member": "with its top layer of Ge, at the two atoms of one dimer (bare Ge and bare Ge)", "r²SCAN+rVV10": -0.19, "HSE06-D3(BJ)": -0.17, "rev-vdW-DF2": 0.02, "RPBE": 0.45}, {"member": "with its top three layers of Ge, at the two atoms of one dimer (bare Ge and bare Ge)", "r²SCAN+rVV10": -0.12, "HSE06-D3(BJ)": -0.1, "rev-vdW-DF2": 0.13, "RPBE": 0.57}, {"member": "with its top two layers of Ge, at the two atoms of one dimer (bare Ge and bare Ge)", "r²SCAN+rVV10": -0.11, "HSE06-D3(BJ)": -0.09, "rev-vdW-DF2": 0.13, "RPBE": 0.57}], "agreement": {"margin": 0.03, "all methods but RPBE": {"on_each_member's_sign": {"agree": 1, "disagree": 2, "too_close_to_tell": 1}, "on_each_pair's_order": {"agree": 5, "disagree": 0, "too_close_to_tell": 1}}, "all methods": {"on_each_member's_sign": {"agree": 1, "disagree": 3}, "on_each_pair's_order": {"agree": 5, "disagree": 0, "too_close_to_tell": 1}}, "HSE06-D3(BJ) against r²SCAN+rVV10": {"on_each_member's_sign": {"agree": 4, "disagree": 0}, "on_each_pair's_order": {"agree": 5, "disagree": 0, "too_close_to_tell": 1}, "mean_difference": 0.005, "mean_absolute_difference_as_percent_of_the_mean_size": 9.9, "mean_absolute_difference_in_changes_between_members_as_percent_of_their_mean_size": 11.9}, "rev-vdW-DF2 against r²SCAN+rVV10": {"on_each_member's_sign": {"agree": 1, "disagree": 2, "too_close_to_tell": 1}, "on_each_pair's_order": {"agree": 5, "disagree": 0, "too_close_to_tell": 1}, "mean_difference": 0.21, "mean_absolute_difference_as_percent_of_the_mean_size": 83.2, "mean_absolute_difference_in_changes_between_members_as_percent_of_their_mean_size": 23.8}, "RPBE against r²SCAN+rVV10": {"on_each_member's_sign": {"agree": 1, "disagree": 3}, "on_each_pair's_order": {"agree": 5, "disagree": 0, "too_close_to_tell": 1}, "mean_difference": 0.64, "mean_absolute_difference_as_percent_of_the_mean_size": 253.5, "mean_absolute_difference_in_changes_between_members_as_percent_of_their_mean_size": 30.5}}}, {"quantity": "the adsorption energy, in eV", "methods_and_checks": ["Plane-wave PAW DFT on slabs in the DFT code, with no zero-point terms. A learned potential proposed the structures, r²SCAN+rVV10 converged them, and any other method is a single point on those. This sort of step missed our check against measurements. Against 3 measured activation energies of hydrides' and HCl's sticking on Si(001) and Ge(001), with zero-point terms added and the lowest of our mechanisms for each, r²SCAN+rVV10 was off by 0.33 eV on average (98% of their mean size), and too low in each. On the same structures the error was 0.26 eV (77%) in HSE06-D3(BJ), 0.21 eV (62%) in rev-vdW-DF2, 0.19 eV (57%) in RPBE. An apparent activation energy of sticking is only a rough measure of the saddle's energy from the gas. RPBE has no dispersion term, so can put a state that dispersion binds, as it does a large adsorbed molecule, far too high. The methods' agreement is therefore also counted without it."], "members": [{"member": "the crystal's own, at the two atoms of one dimer (bare Si and bare Si)", "r²SCAN+rVV10": -1.3, "HSE06-D3(BJ)": -1.42, "rev-vdW-DF2": -1.14, "RPBE": -0.71}, {"member": "with its top layer of Ge, at the two atoms of one dimer (bare Ge and bare Ge)", "r²SCAN+rVV10": -1.08, "HSE06-D3(BJ)": -1.19, "rev-vdW-DF2": -0.89, "RPBE": -0.43}, {"member": "with its top three layers of Ge, at the two atoms of one dimer (bare Ge and bare Ge)", "r²SCAN+rVV10": -1.06, "HSE06-D3(BJ)": -1.18, "rev-vdW-DF2": -0.83, "RPBE": -0.38}, {"member": "with its top two layers of Ge, at the two atoms of one dimer (bare Ge and bare Ge)", "r²SCAN+rVV10": -1.07, "HSE06-D3(BJ)": -1.18, "rev-vdW-DF2": -0.85, "RPBE": -0.38}], "agreement": {"margin": 0.03, "all methods but RPBE": {"on_each_member's_sign": {"agree": 4, "disagree": 0}, "on_each_pair's_order": {"agree": 3, "disagree": 0, "too_close_to_tell": 3}}, "all methods": {"on_each_member's_sign": {"agree": 4, "disagree": 0}, "on_each_pair's_order": {"agree": 3, "disagree": 0, "too_close_to_tell": 3}}, "HSE06-D3(BJ) against r²SCAN+rVV10": {"on_each_member's_sign": {"agree": 4, "disagree": 0}, "on_each_pair's_order": {"agree": 3, "disagree": 0, "too_close_to_tell": 3}, "mean_difference": -0.115, "mean_absolute_difference_as_percent_of_the_mean_size": 10.2, "mean_absolute_difference_in_changes_between_members_as_percent_of_their_mean_size": 5.5}, "rev-vdW-DF2 against r²SCAN+rVV10": {"on_each_member's_sign": {"agree": 4, "disagree": 0}, "on_each_pair's_order": {"agree": 3, "disagree": 0, "too_close_to_tell": 3}, "mean_difference": 0.2, "mean_absolute_difference_as_percent_of_the_mean_size": 17.7, "mean_absolute_difference_in_changes_between_members_as_percent_of_their_mean_size": 32.9}, "RPBE against r²SCAN+rVV10": {"on_each_member's_sign": {"agree": 4, "disagree": 0}, "on_each_pair's_order": {"agree": 3, "disagree": 0, "too_close_to_tell": 3}, "mean_difference": 0.653, "mean_absolute_difference_as_percent_of_the_mean_size": 57.9, "mean_absolute_difference_in_changes_between_members_as_percent_of_their_mean_size": 45.2}}}, {"quantity": "the reaction energy, in eV", "methods_and_checks": ["Plane-wave PAW DFT on slabs in the DFT code, with no zero-point terms. A learned potential proposed the structures, r²SCAN+rVV10 converged them, and any other method is a single point on those. This sort of step missed our check against measurements. Against 3 measured activation energies of hydrides' and HCl's sticking on Si(001) and Ge(001), with zero-point terms added and the lowest of our mechanisms for each, r²SCAN+rVV10 was off by 0.33 eV on average (98% of their mean size), and too low in each. On the same structures the error was 0.26 eV (77%) in HSE06-D3(BJ), 0.21 eV (62%) in rev-vdW-DF2, 0.19 eV (57%) in RPBE. An apparent activation energy of sticking is only a rough measure of the saddle's energy from the gas. RPBE has no dispersion term, so can put a state that dispersion binds, as it does a large adsorbed molecule, far too high. The methods' agreement is therefore also counted without it."], "members": [{"member": "the crystal's own, at the two atoms of one dimer (bare Si and bare Si)", "r²SCAN+rVV10": -2.39, "HSE06-D3(BJ)": -2.42, "rev-vdW-DF2": -2.14, "RPBE": -1.74}, {"member": "with its top layer of Ge, at the two atoms of one dimer (bare Ge and bare Ge)", "r²SCAN+rVV10": -1.6, "HSE06-D3(BJ)": -1.67, "rev-vdW-DF2": -1.29, "RPBE": -0.88}, {"member": "with its top three layers of Ge, at the two atoms of one dimer (bare Ge and bare Ge)", "r²SCAN+rVV10": -1.54, "HSE06-D3(BJ)": -1.6, "rev-vdW-DF2": -1.16, "RPBE": -0.76}, {"member": "with its top two layers of Ge, at the two atoms of one dimer (bare Ge and bare Ge)", "r²SCAN+rVV10": -1.55, "HSE06-D3(BJ)": -1.6, "rev-vdW-DF2": -1.19, "RPBE": -0.78}], "agreement": {"margin": 0.03, "all methods but RPBE": {"on_each_member's_sign": {"agree": 4, "disagree": 0}, "on_each_pair's_order": {"agree": 5, "disagree": 0, "too_close_to_tell": 1}}, "all methods": {"on_each_member's_sign": {"agree": 4, "disagree": 0}, "on_each_pair's_order": {"agree": 5, "disagree": 0, "too_close_to_tell": 1}}, "HSE06-D3(BJ) against r²SCAN+rVV10": {"on_each_member's_sign": {"agree": 4, "disagree": 0}, "on_each_pair's_order": {"agree": 5, "disagree": 0, "too_close_to_tell": 1}, "mean_difference": -0.0525, "mean_absolute_difference_as_percent_of_the_mean_size": 3.0, "mean_absolute_difference_in_changes_between_members_as_percent_of_their_mean_size": 5.0}, "rev-vdW-DF2 against r²SCAN+rVV10": {"on_each_member's_sign": {"agree": 4, "disagree": 0}, "on_each_pair's_order": {"agree": 5, "disagree": 0, "too_close_to_tell": 1}, "mean_difference": 0.325, "mean_absolute_difference_as_percent_of_the_mean_size": 18.4, "mean_absolute_difference_in_changes_between_members_as_percent_of_their_mean_size": 16.9}, "RPBE against r²SCAN+rVV10": {"on_each_member's_sign": {"agree": 4, "disagree": 0}, "on_each_pair's_order": {"agree": 5, "disagree": 0, "too_close_to_tell": 1}, "mean_difference": 0.73, "mean_absolute_difference_as_percent_of_the_mean_size": 41.2, "mean_absolute_difference_in_changes_between_members_as_percent_of_their_mean_size": 16.9}}}]}